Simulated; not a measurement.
{"series": "Ions by the loss of Me-amd from Ir(Me-amd)(CO)ₙ, in the gas", "what_changes": "the number of CO ligands, n", "about": "These values are gathered from the members' own records, and the series may have further members that aren't given here. A pair of members is compared in the methods that have both. The methods disagree on it if two put it in opposite orders, each by more than any stated margin, and it's otherwise too close to tell if one is within that margin. Signs are counted likewise. A percentage is null where the mean size is within the margin. Agreement between methods doesn't show that they're right.", "quantities": [{"quantity": "the threshold at 0 K of dissociative attachment, with the electron on what is lost, in eV", "methods_and_checks": ["A threshold is the least energy that an electron has to bring for the parts at rest, with no barrier or resonance calculated, and a negative one means that the step gives out energy. Single points in PySCF, in a triple-zeta basis with diffuse functions (quadruple zeta for CCSD(T)), on ωB97X-D3(BJ) structures, with a shared spin–orbit shift and, unless the value is vertical, zero-point energy. A member may never have been made. Each ion has the lowest form that any start reached. Other isomers weren't searched for, and may lie lower. Thresholds of attachment aren't checked against measurements."], "members": [{"member": "e⁻ + Ir(Me-amd) → Ir + Me-amd⁻", "note": "The spin–orbit shift, which is only rough for a transition metal's ions, is 0.36 eV for this value.", "ωB97M-V": 1.24, "PBE0-D3(BJ)": 1.35, "r²SCAN-D4": 1.45, "B2GP-PLYP-D3(BJ)": 1.51, "CCSD(T)": 1.43}, {"member": "e⁻ + Ir(Me-amd)(CO) → Ir(CO) + Me-amd⁻", "ωB97M-V": 1.76, "PBE0-D3(BJ)": 1.93, "r²SCAN-D4": 1.92, "B2GP-PLYP-D3(BJ)": 2.0}, {"member": "e⁻ + Ir(Me-amd)(CO)2 → Ir(CO)2 + Me-amd⁻", "ωB97M-V": 2.49, "PBE0-D3(BJ)": 2.76, "r²SCAN-D4": 2.78, "B2GP-PLYP-D3(BJ)": 2.9}], "agreement": {"margin": 0.05, "all methods": {"on_each_member's_sign": {"agree": 3, "disagree": 0}, "on_each_pair's_order": {"agree": 3, "disagree": 0}}, "PBE0-D3(BJ) against ωB97M-V": {"on_each_member's_sign": {"agree": 3, "disagree": 0}, "on_each_pair's_order": {"agree": 3, "disagree": 0}, "mean_difference": 0.183, "mean_absolute_difference_as_percent_of_the_mean_size": 10.0, "mean_absolute_difference_in_changes_between_members_as_percent_of_their_mean_size": 12.8}, "r²SCAN-D4 against ωB97M-V": {"on_each_member's_sign": {"agree": 3, "disagree": 0}, "on_each_pair's_order": {"agree": 3, "disagree": 0}, "mean_difference": 0.22, "mean_absolute_difference_as_percent_of_the_mean_size": 12.0, "mean_absolute_difference_in_changes_between_members_as_percent_of_their_mean_size": 10.4}, "B2GP-PLYP-D3(BJ) against ωB97M-V": {"on_each_member's_sign": {"agree": 3, "disagree": 0}, "on_each_pair's_order": {"agree": 3, "disagree": 0}, "mean_difference": 0.307, "mean_absolute_difference_as_percent_of_the_mean_size": 16.8, "mean_absolute_difference_in_changes_between_members_as_percent_of_their_mean_size": 13.6}}}, {"quantity": "the threshold at 0 K of dissociative ionisation, in eV", "methods_and_checks": ["A threshold is the least energy that an electron has to bring for the parts at rest, with no barrier or resonance calculated, and a negative one means that the step gives out energy. Single points in PySCF, in a triple-zeta basis with diffuse functions (quadruple zeta for CCSD(T)), on ωB97X-D3(BJ) structures, with a shared spin–orbit shift and, unless the value is vertical, zero-point energy. A member may never have been made. Each ion has the lowest form that any start reached. Other isomers weren't searched for, and may lie lower. The check that follows covers only the members that are marked as within it. On 16 measured thresholds of dissociative ionisation (of halomethanes, three hydrides and three carbonyls), ωB97M-V is off by a mean of 0.25 eV (2.1%), which passes the limit of 3% that was set beforehand, as do its trends."], "members": [{"member": "e⁻ + Ir(Me-amd) → Ir⁺ + Me-amd + 2 e⁻", "note": "The methods disagree on the spin of Ir⁺: the triplet is lower in ωB97M-V, by up to 0.13 eV. The relaxed Ir⁺ is taken as the quintet in every method. CCSD(T) is unsure, since its triples move it by 0.76 eV for this value.", "ωB97M-V": 11.78, "PBE0-D3(BJ)": 11.78, "r²SCAN-D4": 11.86, "B2GP-PLYP-D3(BJ)": 12.1, "CCSD(T)": 11.85}, {"member": "e⁻ + Ir(Me-amd)(CO) → Ir(CO)⁺ + Me-amd + 2 e⁻", "ωB97M-V": 11.85, "PBE0-D3(BJ)": 12.07, "r²SCAN-D4": 12.22, "B2GP-PLYP-D3(BJ)": 12.53}, {"member": "e⁻ + Ir(Me-amd)(CO)2 → Ir(CO)2⁺ + Me-amd + 2 e⁻", "note": "The triplet of Ir(CO)2⁺ lies too close to its singlet to be sure of its spin.", "ωB97M-V": 12.66, "PBE0-D3(BJ)": 12.78, "r²SCAN-D4": 12.86, "B2GP-PLYP-D3(BJ)": 13.2}], "agreement": {"margin": 0.05, "all methods": {"on_each_member's_sign": {"agree": 3, "disagree": 0}, "on_each_pair's_order": {"agree": 3, "disagree": 0}}, "PBE0-D3(BJ) against ωB97M-V": {"on_each_member's_sign": {"agree": 3, "disagree": 0}, "on_each_pair's_order": {"agree": 3, "disagree": 0}, "mean_difference": 0.113, "mean_absolute_difference_as_percent_of_the_mean_size": 0.9, "mean_absolute_difference_in_changes_between_members_as_percent_of_their_mean_size": 25.0}, "r²SCAN-D4 against ωB97M-V": {"on_each_member's_sign": {"agree": 3, "disagree": 0}, "on_each_pair's_order": {"agree": 3, "disagree": 0}, "mean_difference": 0.217, "mean_absolute_difference_as_percent_of_the_mean_size": 1.8, "mean_absolute_difference_in_changes_between_members_as_percent_of_their_mean_size": 33.0}, "B2GP-PLYP-D3(BJ) against ωB97M-V": {"on_each_member's_sign": {"agree": 3, "disagree": 0}, "on_each_pair's_order": {"agree": 3, "disagree": 0}, "mean_difference": 0.513, "mean_absolute_difference_as_percent_of_the_mean_size": 4.2, "mean_absolute_difference_in_changes_between_members_as_percent_of_their_mean_size": 40.9}}}, {"quantity": "the threshold at 0 K of dissociative attachment, with the electron on what remains, in eV", "methods_and_checks": ["A threshold is the least energy that an electron has to bring for the parts at rest, with no barrier or resonance calculated, and a negative one means that the step gives out energy. Single points in PySCF, in a triple-zeta basis with diffuse functions (quadruple zeta for CCSD(T)), on ωB97X-D3(BJ) structures, with a shared spin–orbit shift and, unless the value is vertical, zero-point energy. A member may never have been made. Each ion has the lowest form that any start reached. Other isomers weren't searched for, and may lie lower. Thresholds of attachment aren't checked against measurements."], "members": [{"member": "e⁻ + Ir(Me-amd) → Ir⁻ + Me-amd", "ωB97M-V": 1.53, "PBE0-D3(BJ)": 1.51, "r²SCAN-D4": 1.43, "B2GP-PLYP-D3(BJ)": 1.79, "CCSD(T)": 1.53}, {"member": "e⁻ + Ir(Me-amd)(CO) → Ir(CO)⁻ + Me-amd", "ωB97M-V": 2.55, "PBE0-D3(BJ)": 2.32, "r²SCAN-D4": 2.21, "B2GP-PLYP-D3(BJ)": 2.29}, {"member": "e⁻ + Ir(Me-amd)(CO)2 → Ir(CO)2⁻ + Me-amd", "ωB97M-V": 2.55, "PBE0-D3(BJ)": 2.29, "r²SCAN-D4": 2.09, "B2GP-PLYP-D3(BJ)": 2.3}], "agreement": {"margin": 0.05, "all methods": {"on_each_member's_sign": {"agree": 3, "disagree": 0}, "on_each_pair's_order": {"agree": 2, "disagree": 0, "too_close_to_tell": 1}}, "PBE0-D3(BJ) against ωB97M-V": {"on_each_member's_sign": {"agree": 3, "disagree": 0}, "on_each_pair's_order": {"agree": 2, "disagree": 0, "too_close_to_tell": 1}, "mean_difference": -0.17, "mean_absolute_difference_as_percent_of_the_mean_size": 7.7, "mean_absolute_difference_in_changes_between_members_as_percent_of_their_mean_size": 23.5}, "r²SCAN-D4 against ωB97M-V": {"on_each_member's_sign": {"agree": 3, "disagree": 0}, "on_each_pair's_order": {"agree": 2, "disagree": 0, "too_close_to_tell": 1}, "mean_difference": -0.3, "mean_absolute_difference_as_percent_of_the_mean_size": 13.6, "mean_absolute_difference_in_changes_between_members_as_percent_of_their_mean_size": 35.3}, "B2GP-PLYP-D3(BJ) against ωB97M-V": {"on_each_member's_sign": {"agree": 3, "disagree": 0}, "on_each_pair's_order": {"agree": 2, "disagree": 0, "too_close_to_tell": 1}, "mean_difference": -0.0833, "mean_absolute_difference_as_percent_of_the_mean_size": 11.6, "mean_absolute_difference_in_changes_between_members_as_percent_of_their_mean_size": 51.0}}}]}